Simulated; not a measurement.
{"formula": "NaZnZr2F11", "space_group": "C2/m", "property": "effective masses", "method": {"name": "r²SCAN without spin–orbit coupling or phonons, as the bare bands' conductivity masses, averaged over each edge's carriers at 300 K", "program": "The DFT code and BoltzTraP2 26.3.1"}, "notes": ["A carrier's mass is the harmonic mean over directions.", "The distance to the next band is the least at one k-point, among the states within 0.1 eV of the edge.", "Values are capped at 50 mₑ. A heavier mass is only rough, and the interpolation's noise can make it far too light.", "Coordinates of k are in the reciprocal axes of the conventional cell.", "The remaining notes are on the crystal's structure and ground state.", "The gap of a halide in r²SCAN is typically 25 to 35% too narrow, by our tests."], "caution": "Some of these results are doubtful; see the notes after them.", "values": {"electron_mass_mₑ": 5.5, "electron_masses_by_direction_mₑ": {"along c": 1.9, "along b": "over 50", "normal to the bc plane": "over 50"}, "electron_density_of_states_mass_mₑ": 14, "effective_density_of_conduction_states_at_300_K_per_cm3": 1.4e+21, "conduction_bottom_at": "zone-boundary point k = (1, 0, 0)", "distance_to_the_next_conduction_band_eV": 0.3, "hole_mass_mₑ": 3.4, "hole_masses_by_direction_mₑ": {"along b": 1.2, "along c": 27, "normal to the bc plane": "over 50"}, "hole_density_of_states_mass_mₑ": 10, "effective_density_of_valence_states_at_300_K_per_cm3": 8.2e+20, "valence_top_at": "zone-boundary point k = (1, 0, −0.5)", "distance_to_the_next_valence_band_eV": 0.13}, "structure": {"cell": {"a": 9.111, "b": 6.712, "c": 7.77, "beta": 116.36}, "sites": [["Na", "2a", 0, 0, 0], ["Zn", "2c", 0, 0, 0.5], ["Zr", "4i", 0.4935, 0, 0.764], ["F", "2d", 0, 0.5, 0.5], ["F", "4g", 0, 0.3277, 0], ["F", "4i", 0.2456, 0, 0.6506], ["F", "4i", 0.2673, 0, 0.1068], ["F", "8j", 0.0171, 0.2043, 0.3133]], "relaxed_in": "r²SCAN", "starting_structure": "a measured one from the Crystallography Open Database"}, "ground_state": {"method": "r²SCAN", "program": "dft", "energy_above_hull_meV_per_atom": 4, "magnetic_order": "none"}, "notes_on_the_results": {"notes": ["Electrons, whose edge lies at the zone-boundary point k = (1, 0, 0): 1.85 mₑ along c, 310 along b and 310 normal to the bc plane, with a harmonic mean of 5.47. Their density-of-states mass, with all bands and valleys, is 14.3 mₑ. At the edge's own wavevector, the next band lies 0.46 eV higher. Among the states within 0.1 eV of the edge, that vertical distance falls to about 0.30 eV.", "Holes, whose edge lies at the zone-boundary point k = (1, 0, −0.5): 1.18 mₑ along b, 27.0 along c and over 4200 normal to the bc plane, with a harmonic mean of 3.38. Their density-of-states mass, with all bands and valleys, is 10.2 mₑ. At the edge's own wavevector, the next band lies 0.27 eV lower. Among the states within 0.1 eV of the edge, that vertical distance falls to about 0.13 eV."], "on_the_method": {"known_error": "We have no test on bands as narrow as its electrons' and holes', whose masses depend strongly on the functional, and whose real carriers often hop as small polarons."}}, "run_times": {"this_property": ["r²SCAN single point with band energies, 5 runs (15 atoms, 48 k-points): from 5 s (bands at 72 k-points) to 21 s (bands at 320 k-points) on 16 vCPUs (AMD EPYC), summing to 72 s.", "BoltzTraP2, band interpolation and Boltzmann transport (15 atoms, 5 bands, 584 irreducible k-points): 9 s on 4 vCPUs (AMD EPYC).", "Together these used 20 vCPU-minutes."]}}